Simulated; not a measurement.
{"title": "Co-reactant's ligand exchange, on α-cristobalite SiO₂(101) with 4.9 single silanols per nm²: first Ta(NMe₂)₅ binds at O–H and loses NMe₂ as HNMe₂; and in this step H₂S replaces the grafted group's NMe₂ with SH, releasing HNMe₂", "sort": "co-reactant's ligand exchange", "process": "Steps of this sort occur in a co-reactant's half-cycle of atomic layer deposition. These molecules and this surface are one of many combinations that were calculated for comparison, and need not be a working process.", "equation": "O–Ta(NMe₂)₄* + H₂S → O–Ta(NMe₂)₃(SH)* + HNMe₂", "notation": "A star marks what is bound to the surface. The atoms before a grafted atom count the surface's hydrogens that its ligands have taken, and it may be bonded to more. NMe₂ is dimethylamido.", "surface": "α-cristobalite SiO₂(101) with 4.9 single silanols per nm², carrying the product of O–H* + Ta(NMe₂)₅ → O–Ta(NMe₂)₄* + HNMe₂. Its Ta atom is bonded to one O of the face's own", "molecules": ["Ta(NMe₂)₅, pentakis(dimethylamido)tantalum (PDMAT)", "H₂S, hydrogen sulfide", "HNMe₂, dimethylamine"], "series": [{"series": "on α-cristobalite SiO₂(101) with 4.9 single silanols per nm²: first TaL₅ binds at O–H and loses L as HL; and in this step H₂S replaces the grafted group's L with SH, releasing HL", "what_changes": "the ligand L", "here": "NMe₂"}, {"series": "on α-cristobalite SiO₂(101) with 4.9 single silanols per nm²: first a precursor of Ta binds at O–H and loses NMe₂ as HNMe₂; and in this step H₂S replaces the grafted group's NMe₂ with SH, releasing HNMe₂", "what_changes": "the rest of the precursor", "here": "Ta(NMe₂)₅"}, {"series": "on α-cristobalite SiO₂(101) with 4.9 single silanols per nm²: first Ta(NMe₂)₅ binds at O–H and loses NMe₂ as HNMe₂; and in this step HY replaces the grafted group's NMe₂ with Y, releasing HNMe₂", "what_changes": "the molecule HY", "here": "H₂S"}], "method": {"slab": "The slab was cut from the bulk crystal, with two sheets of tetrahedra. Its lowest layers are held at the bulk's places, and their cut bonds are capped with H. Its top was annealed with the learned potential PET-MAD-S 1.6, and r²SCAN+rVV10 then chose among several forms. The cell has r²SCAN+rVV10's own lattice constants. For this record DFT relaxed all but the 40 held atoms of the slab's 148 (TaSi₃₂C₈H₃₉N₄O₆₄), in a periodic cell of 12.86 by 12.86 Å at 99° (1.63 nm²) that is 27.5 Å high. Any DFT that went into making the slab beforehand, as for its lattice constants, was done in our DFT code, another plane-wave PAW code.", "dft": "Plane-wave PAW DFT in VASP 6.6.1, with a cutoff of 500 eV, the Γ point alone, Gaussian smearing of 0.01 eV and a dipole correction. Each gas is one molecule in a box, at the same cutoff. The PAW datasets are VASP's C_GW_new, H_GW, N_GW_new, O_GW_new, S_h, Si and Ta_sv_GW, whose projectors are applied in real space on slabs. Structures were converged on r²SCAN+rVV10's own forces, to 0.03 eV/Å unless a doubt says otherwise, by our optimiser, in which a learned potential only chooses the next point. Each energy is then a single point from a fresh start, with its total moment held at a whole number. Where a closed shell on a slab had orbitals that polarise easily, or a narrow gap, a start with opposed moments was tried too, and a triplet if that won, if the gap was narrow or, in r²SCAN+rVV10, if one atom had filled and empty levels close together. A molecule with a small gap was tried at other total moments. Other methods began from r²SCAN+rVV10's moments, and on a slab kept an open shell's total. The lowest state is given, and that search can miss a lower one. The values in HSE06-D3(BJ), rev-vdW-DF2 and RPBE are such single points on r²SCAN+rVV10's structures, and not those methods' own minima or saddles. RPBE has no dispersion term, so can put a state that dispersion binds, as it does a large adsorbed molecule, far too high. Short launches in RPBE start each run, seed its spins, and print the charges of r²SCAN+rVV10's orbitals, which they then hold still. Their energies and forces, of which VASP can warn, aren't used.", "search": "Paths were searched with the potential PET-MAD (PET-MAD-S 1.6, learned from r²SCAN without spin), with D3(BJ) added. From 9 choices of reacting atoms it relaxed 209 poses with the bonds half made, tried to climb from 32 of them to saddles, and drove the bonds from 20 other starts, and found 45 paths, repeats included. The choices were of these sorts: at the grafted Ta, with the molecule's hydrogen going straight to the NMe₂; at the grafted Ta, with the molecule's proton passed on by an OH bonded to one Si. A second learned potential made 166 further searches for saddles and relaxed 200 poses of the adsorbed gas. The path that is given began as the second potential's proposal. 8 of the lowest paths were then tried in DFT. The record gives one that runs downhill from the gas if there is one, and otherwise the lowest, preferring those without side reactions. Each saddle has a negative curvature in DFT, and was followed down on both sides. A lower path, or another reaction altogether, may exist. Any barrier between the gas and the path's start wasn't searched for in DFT.", "clusters": "A value “on a cluster” is the slab's in HSE06-D3(BJ), plus the named method's less HSE06-D3(BJ)'s on C2H15N4OSTa, which is cut from each structure around the reacting atoms, with H on its 7 cut bonds. A gas is its own cluster. Those runs are PySCF's, all-electron and scalar-relativistic (X2C), with density fitting and no counterpoise correction. The functionals are in x2c-TZVPPall with added diffuse functions, and the VV10 and rVV10 terms are evaluated on densities that were converged without them. Whatever the cluster leaves out, such as most of a molecule's binding by dispersion, stays the hybrid's. As a test of the cut, the change from r²SCAN+rVV10 to HSE06-D3(BJ) in the reaction energy differs by 0.10 eV between cluster and slab, or 21% of that value. In six other cases, ωB97M-V's values on a cluster lay a mean 0.07 eV (6%) from its values on the whole slab in our DFT code, mostly binding more, and 0.19 eV (25%) for one adsorption.", "zero_point_terms": "They are harmonic, from the vibrations of 17 atoms at and around the reacting bonds, with all the others held. Each is for r²SCAN+rVV10's own states, and needn't suit a method whose value is between others. DFT's are from central differences of 0.03 Å, which soften the turning of an X–H, so that a free H₂'s or HF's reads up to about 200i cm⁻¹. "}, "known_errors": ["This sort of step missed our check against measurements. Against 4 measured apparent activation energies, of silanes with silica's OH and of water with Al–CH₃, with zero-point terms added, r²SCAN+rVV10 was off by 0.27 eV on average (31% of their mean size), and too low in 2. On the same structures the error was 0.26 eV (30%) in HSE06-D3(BJ), 0.28 eV (33%) in rev-vdW-DF2, 0.48 eV (56%) in RPBE. Of 5 differences over 0.3 eV between those cases, r²SCAN+rVV10 had the right sign in 3, and was off by 0.45 eV (55%) on average. One reference was measured in supercritical CO₂, and one is our slope through two measured rates. No barrier of a metal precursor, or on a nitride, was checked. As a rough test of energies, one molecule's ligand exchanges in r²SCAN+rVV10 released this share of a whole cycle's measured heat, which includes the film's condensation: 72% for Al₂O₃. These checks, and any counts of repeated searches, are from calculations in our DFT code, another code. On our DFT code's structures for 81 cases, VASP's barriers and energies differed from that code's by a mean 0.016 eV in r²SCAN+rVV10 (1.4% of their mean size), by 0.009 eV or less in HSE06-D3(BJ) and RPBE (under 1%), and by 0.031 eV in rev-vdW-DF2 (3%). In the 38 quickest of 64 cases that were repeated whole, r²SCAN+rVV10's values differed by a median 0.013 eV (1%). But three of those searches ended with another path or site, and had values up to fourfold, or 1.5 eV, apart.", "In 97 random steps of this kind, searched with one potential, a second search with twice the tries found a path more than 0.1 eV lower, or one with no barrier, in 16, where barriers averaged 0.9 eV. Three slower ones hadn't ended, and neither search can find a mechanism that wasn't among its routes.", "In our DFT code, a finer k-mesh moved barriers and reaction energies by under 0.01 eV on average (under 1%), and by 0.17 eV at most.", "Energies are electronic ones, extrapolated to no smearing, with no zero-point, thermal or entropy terms and no spin–orbit coupling. They hold for this slab and coverage, and the slab's size wasn't varied for this case."], "doubts": ["Some of these results are doubtful; see the notes after them."], "reacting_bonds": {"site_and_mechanism": "at the grafted Ta, with the molecule's hydrogen going straight to the NMe₂", "bonds_to_form": ["H150–N123", "Ta112–S149"], "bonds_to_break": ["S149–H150"], "bonds_free_to_break_or_stay": ["Ta112–N123"]}, "outcome": "One saddle was found on the path. The path's largest rise is from the path's end to the products apart.", "values": [{"quantity": "barrier", "definition": "The energy of the saddle less that of the adsorbed complex. The path itself starts 0.07 eV above the latter, and no barrier between those two was calculated.", "eV": {"r²SCAN+rVV10": 0.09, "HSE06-D3(BJ)": 0.15, "rev-vdW-DF2": 0.12, "RPBE": 0.14, "ωB97M-V on a cluster": 0.26}, "agreement": "The slab's 3 methods with dispersion span 0.06 eV.", "zero_point_term_to_add_eV": {"r²SCAN+rVV10": -0.02}}, {"quantity": "saddle's energy from the gas", "definition": "The energy of the saddle less that of the reactants apart. It's negative where the saddle lies below the gas's level.", "eV": {"r²SCAN+rVV10": -0.34, "HSE06-D3(BJ)": -0.32, "rev-vdW-DF2": -0.28, "RPBE": 0.13, "ωB97M-V on a cluster": -0.19}, "agreement": "The slab's 3 methods with dispersion agree on the sign, and span 0.06 eV, or 18% of r²SCAN+rVV10's value. RPBE, without dispersion, has the opposite sign to r²SCAN+rVV10.", "zero_point_term_to_add_eV": {"r²SCAN+rVV10": 0.03}}, {"quantity": "reverse barrier", "definition": "The energy of the saddle less that of the path's end.", "eV": {"r²SCAN+rVV10": 0.97, "HSE06-D3(BJ)": 0.99, "rev-vdW-DF2": 0.85, "RPBE": 0.69, "ωB97M-V on a cluster": 1.16}, "agreement": "The slab's 3 methods with dispersion span 0.14 eV, or 14% of r²SCAN+rVV10's value.", "zero_point_term_to_add_eV": {"r²SCAN+rVV10": -0.18}}, {"quantity": "largest rise", "definition": "Each method's own largest rise from one state to a later one, between the reactants and the products, among the states that it calculated. In r²SCAN+rVV10 it's from the path's end to the products apart.", "eV": {"r²SCAN+rVV10": 0.84, "HSE06-D3(BJ)": 0.71, "rev-vdW-DF2": 0.71, "RPBE": 0.14, "ωB97M-V on a cluster": 0.82}, "agreement": "The slab's 3 methods with dispersion span 0.13 eV, or 15% of r²SCAN+rVV10's value.", "zero_point_term_to_add_eV": {"r²SCAN+rVV10": -0.09}}, {"quantity": "adsorption energy", "definition": "The energy of the adsorbed complex less that of the reactants apart. It's negative where the gas binds, before it reacts. Only places near the reacting sites were searched.", "eV": {"r²SCAN+rVV10": -0.42, "HSE06-D3(BJ)": -0.47, "rev-vdW-DF2": -0.4, "RPBE": -0.01, "ωB97M-V on a cluster": -0.45}, "agreement": "The slab's 3 methods with dispersion agree on the sign, and span 0.07 eV, or 17% of r²SCAN+rVV10's value.", "zero_point_term_to_add_eV": {"r²SCAN+rVV10": 0.05}}, {"quantity": "reaction energy", "definition": "The energy of the products apart less that of the reactants apart. It's negative where the step releases energy. The surface after was relaxed from this path's end, and may not be in its lowest form.", "eV": {"r²SCAN+rVV10": -0.46, "HSE06-D3(BJ)": -0.6, "rev-vdW-DF2": -0.43, "RPBE": -0.97, "ωB97M-V on a cluster": -0.53}, "agreement": "The slab's 3 methods with dispersion agree on the sign, and span 0.17 eV, or 37% of r²SCAN+rVV10's value. RPBE, without dispersion, has the same sign as r²SCAN+rVV10.", "zero_point_term_to_add_eV": {"r²SCAN+rVV10": 0.12}}, {"quantity": "reaction energy to the lowest product found", "definition": "The same equation's energy, to the lowest product of a separate search over sites and conformers, which a learned potential proposed and DFT relaxed. No path to that product was calculated. This case's series take this value. Its route or site, before it relaxed: at the grafted Ta, with the molecule's proton passed on by an OH bonded to one Si. In it O98 is bonded to H150 and Si74; Ta112 is bonded to N141, N123, O105, N132 and S149; S149 is bonded to H151 and Ta112; H150 is bonded to O98.", "eV": {"r²SCAN+rVV10": -0.52, "HSE06-D3(BJ)": -0.62, "rev-vdW-DF2": -0.47, "RPBE": -0.97}, "agreement": "The slab's 3 methods with dispersion agree on the sign, and span 0.15 eV, or 29% of r²SCAN+rVV10's value. RPBE, without dispersion, has the same sign as r²SCAN+rVV10."}, {"quantity": "reaction energy before anything leaves", "definition": "The energy of the path's end less that of the reactants apart.", "eV": {"r²SCAN+rVV10": -1.3, "HSE06-D3(BJ)": -1.31, "rev-vdW-DF2": -1.14, "RPBE": -0.56, "ωB97M-V on a cluster": -1.35}, "agreement": "The slab's 3 methods with dispersion agree on the sign, and span 0.17 eV, or 13% of r²SCAN+rVV10's value. RPBE, without dispersion, has the same sign as r²SCAN+rVV10.", "zero_point_term_to_add_eV": {"r²SCAN+rVV10": 0.21}}, {"quantity": "desorption energy of what leaves", "definition": "The energy of the products apart less that of the path's end. It includes the surface's relaxation afterwards, and no barrier to it was searched for.", "eV": {"r²SCAN+rVV10": 0.84, "HSE06-D3(BJ)": 0.71, "rev-vdW-DF2": 0.71, "RPBE": -0.41, "ωB97M-V on a cluster": 0.82}, "agreement": "The slab's 3 methods with dispersion agree on the sign, and span 0.13 eV, or 15% of r²SCAN+rVV10's value. RPBE, without dispersion, has the opposite sign to r²SCAN+rVV10.", "zero_point_term_to_add_eV": {"r²SCAN+rVV10": -0.09}}], "rate_constants": {"about": "log₁₀ of rates in s⁻¹ over one saddle at one site, by harmonic transition-state theory. Each takes its method's energies, and r²SCAN+rVV10's quantum vibrations of the atoms that the zero-point terms cover, with those under 50 cm⁻¹ raised to that. The spread is that of the methods with dispersion. It isn't the whole error, since tunnelling, other paths, anharmonic motion and the other atoms' entropy are left out. None is given where a barrier is too low for the theory, or from a molecule that the method binds by under 3kT. They haven't been checked against measurements, and aren't rates of growth or etching.", "tables": [{"of": "From the gas over the saddle. It's for a free site and an ideal gas at 1 Torr, and holds while adsorbed molecules mostly desorb again. None is given where they would mostly fill the site.", "rates": [{"celsius": 100, "log10_per_second": {"r²SCAN+rVV10": null, "HSE06-D3(BJ)": null, "rev-vdW-DF2": null, "RPBE": -0.2, "ωB97M-V on a cluster": 4.1}}, {"celsius": 200, "log10_per_second": {"r²SCAN+rVV10": null, "HSE06-D3(BJ)": null, "rev-vdW-DF2": 4.7, "RPBE": 0.2, "ωB97M-V on a cluster": 3.7}}, {"celsius": 300, "log10_per_second": {"r²SCAN+rVV10": 4.7, "HSE06-D3(BJ)": 4.5, "rev-vdW-DF2": 4.2, "RPBE": 0.5, "ωB97M-V on a cluster": 3.4}, "spread_in_decades": 1.3}, {"celsius": 400, "log10_per_second": {"r²SCAN+rVV10": 4.3, "HSE06-D3(BJ)": 4.2, "rev-vdW-DF2": 3.9, "RPBE": 0.8, "ωB97M-V on a cluster": 3.2}, "spread_in_decades": 1.1}]}, {"of": "From the adsorbed complex over the saddle. The molecule can desorb instead, so this doesn't rank gases by how readily they react. Another stretch of the step rises by more than this barrier, so the whole step can be slower.", "rates": [{"celsius": 100, "log10_per_second": {"r²SCAN+rVV10": 10.8, "HSE06-D3(BJ)": 10.0, "rev-vdW-DF2": 10.4, "RPBE": null, "ωB97M-V on a cluster": 8.4}, "spread_in_decades": 2.4}, {"celsius": 200, "log10_per_second": {"r²SCAN+rVV10": 10.9, "HSE06-D3(BJ)": 10.3, "rev-vdW-DF2": 10.6, "RPBE": null, "ωB97M-V on a cluster": 9.1}, "spread_in_decades": 1.8}, {"celsius": 300, "log10_per_second": {"r²SCAN+rVV10": 11.0, "HSE06-D3(BJ)": 10.5, "rev-vdW-DF2": 10.7, "RPBE": null, "ωB97M-V on a cluster": 9.5}, "spread_in_decades": 1.5}, {"celsius": 400, "log10_per_second": {"r²SCAN+rVV10": 11.0, "HSE06-D3(BJ)": 10.6, "rev-vdW-DF2": 10.8, "RPBE": null, "ωB97M-V on a cluster": 9.7}, "spread_in_decades": 1.3}]}, {"of": "Backwards from the path's end over the saddle. The molecule can desorb instead, so this doesn't rank gases by how readily they react.", "rates": [{"celsius": 100, "log10_per_second": {"r²SCAN+rVV10": 2.4, "HSE06-D3(BJ)": 2.1, "rev-vdW-DF2": 4.0, "RPBE": null, "ωB97M-V on a cluster": -0.1}, "spread_in_decades": 4.1}, {"celsius": 200, "log10_per_second": {"r²SCAN+rVV10": 4.7, "HSE06-D3(BJ)": 4.4, "rev-vdW-DF2": 5.9, "RPBE": null, "ωB97M-V on a cluster": 2.7}, "spread_in_decades": 3.2}, {"celsius": 300, "log10_per_second": {"r²SCAN+rVV10": 6.2, "HSE06-D3(BJ)": 6.0, "rev-vdW-DF2": 7.2, "RPBE": null, "ωB97M-V on a cluster": 4.6}, "spread_in_decades": 2.6}, {"celsius": 400, "log10_per_second": {"r²SCAN+rVV10": 7.3, "HSE06-D3(BJ)": 7.1, "rev-vdW-DF2": 8.1, "RPBE": null, "ωB97M-V on a cluster": 5.9}, "spread_in_decades": 2.2}]}]}, "notes": ["Where two minima follow each other on the path, the saddle between them wasn't located. They can differ in conformation or in bonding.", "HSE06-D3(BJ)'s exact exchange is on VASP's coarser grid (PRECFOCK = Fast). "], "states": {"about": "All of these are r²SCAN+rVV10's, unless a key names another method. An atom's number is its place in the cell, and a bonded neighbour is any atom within about 1.3 times the sum of the covalent radii, which at a saddle can be a mere contact. Energies count from the surface before the step, with any arriving gas far away. An imaginary wavenumber is from DFT's curvature along a direction that the optimiser's model gave, so its size is roughly a lower limit. Stiff vibrations are the harmonic ones above 1300 cm⁻¹, of the atoms around the reacting bonds alone. A slab's gap and edges are those of the whole thin slab at its k-points, surface states and underside included, so they aren't the material's own. Where a molecule has no bound empty level, its LUMO is a state of its box. The dipole is the whole cell's, and is positive where its positive end is on top. Bader's charges are from VASP's smooth valence density, in basins that critic2 found, and in tests lay up to 0.23 e from those of our DFT code (about 6% of Si's, and 10% of H's). ", "in_order": [{"state": "the surface before the step", "is": "a minimum", "lengths_Å": {"Ta112–N123": 1.98}, "bonded_neighbours_Å": {"Ta112": "N132 1.95, N123 1.98, N141 2.03, N114 2.07, O105 2.02", "N123": "C124 1.46, C122 1.46, Ta112 1.98"}, "bader_charges_e": {"Ta112": 2.62, "N123": -1.27}, "gap_eV": {"r²SCAN+rVV10": 3.81, "HSE06-D3(BJ)": 4.72}, "band_edges_from_the_vacuum_eV": {"r²SCAN+rVV10": {"highest_filled": -5.08, "lowest_empty": -1.26}, "HSE06-D3(BJ)": {"highest_filled": -5.68, "lowest_empty": -0.96}}, "dipole_e_Å": 0.61}, {"state": "the arriving gas", "is": "a molecule of H₂S", "lengths_Å": {"S149–H150": 1.34}, "stiff_vibrations_per_cm": [2692, 2705], "bonded_neighbours_Å": {"S149": "H150 1.34, H151 1.34", "H150": "S149 1.34"}, "bader_charges_e": {"S149": 0.12, "H150": -0.06}, "homo_lumo_gap_eV": {"r²SCAN+rVV10": 6.15, "HSE06-D3(BJ)": 6.45}}, {"state": "the adsorbed complex", "is": "a minimum off the path, the lowest that was found with the gas whole, which may lie at another site", "energy_eV": -0.42, "lengths_Å": {"S149–H150": 1.34, "S149–H104": 2.34, "H151–O98": 2.37}, "bonded_neighbours_Å": {"O98": "H102 1.01, Si74 1.63", "H104": "O100 0.98", "S149": "H150 1.34, H151 1.35", "H150": "S149 1.34", "H151": "S149 1.35"}, "bader_charges_e": {"O98": -1.5, "H104": 0.69, "S149": 0.04, "H150": 0.01, "H151": -0.01, "sum over the atoms from the gas": 0.03}, "gap_eV": {"r²SCAN+rVV10": 3.68, "HSE06-D3(BJ)": 4.59}, "dipole_e_Å": 0.56}, {"state": "the path's start", "is": "a minimum", "energy_eV": -0.35, "lengths_Å": {"H150–N123": 1.82, "Ta112–S149": 4.37, "S149–H150": 1.4, "Ta112–N123": 2.07}}, {"state": "the saddle", "is": "a saddle", "energy_eV": -0.34, "lengths_Å": {"H150–N123": 1.52, "Ta112–S149": 4.28, "S149–H150": 1.5, "Ta112–N123": 2.11}, "angles_deg": {"S149–H150–N123": 167, "Ta112–N123–H150": 106, "H150–S149–Ta112": 21, "N123–Ta112–S149": 40}, "imaginary_wavenumber_per_cm": 262, "bonded_neighbours_Å": {"Ta112": "N132 1.94, N114 2.01, N141 2.03, N123 2.11, O105 1.99", "N123": "C124 1.47, C122 1.47, Ta112 2.11", "S149": "H151 1.34, H150 1.50", "H150": "S149 1.50"}, "bader_charges_e": {"Ta112": 2.63, "N123": -1.24, "S149": -0.33, "H150": 0.27}, "gap_eV": {"r²SCAN+rVV10": 3.76, "HSE06-D3(BJ)": 4.67}, "dipole_e_Å": 0.65}, {"state": "intermediate 1", "is": "a minimum", "energy_eV": -0.55, "lengths_Å": {"H150–N123": 1.07, "Ta112–S149": 4.35, "S149–H150": 2.04, "Ta112–N123": 2.25}, "bonded_neighbours_Å": {"Ta112": "N132 1.93, N114 1.98, N141 2.02, N123 2.25, O105 1.97", "N123": "H150 1.07, C124 1.48, C122 1.49, Ta112 2.25", "S149": "H151 1.34", "H150": "N123 1.07"}, "bader_charges_e": {"Ta112": 2.61, "N123": -1.26, "S149": -0.6, "H150": 0.49}, "gap_eV": {"r²SCAN+rVV10": 2.91, "HSE06-D3(BJ)": 3.69}, "dipole_e_Å": 0.81}, {"state": "the path's end", "is": "a minimum", "energy_eV": -1.3, "lengths_Å": {"H150–N123": 1.02, "Ta112–S149": 2.62, "S149–H150": 3.2, "Ta112–N123": 2.47}, "bonded_neighbours_Å": {"Ta112": "O105 1.96, N114 2.00, N132 2.00, N141 2.03, N123 2.47, S149 2.62", "N123": "H150 1.02, C124 1.48, C122 1.48, Ta112 2.47", "S149": "H151 1.34, Ta112 2.62", "H150": "N123 1.02"}, "bader_charges_e": {"Ta112": 2.64, "N123": -1.17, "S149": -0.54, "H150": 0.42}, "gap_eV": {"r²SCAN+rVV10": 3.35, "HSE06-D3(BJ)": 4.21}, "dipole_e_Å": 0.84}, {"state": "the surface after the step", "is": "a minimum", "lengths_Å": {"Ta112–S149": 2.48}, "stiff_vibrations_per_cm": [2659], "bonded_neighbours_Å": {"Ta112": "N132 1.96, N114 1.98, N141 2.02, O105 1.96, S149 2.48", "S149": "H151 1.34, Ta112 2.48"}, "bader_charges_e": {"Ta112": 2.56, "S149": -0.47}, "gap_eV": {"r²SCAN+rVV10": 3.72, "HSE06-D3(BJ)": 4.62}, "band_edges_from_the_vacuum_eV": {"r²SCAN+rVV10": {"highest_filled": -5.44, "lowest_empty": -1.71}, "HSE06-D3(BJ)": {"highest_filled": -6.03, "lowest_empty": -1.41}}, "dipole_e_Å": 0.9}, {"state": "the leaving gas", "is": "a molecule of C₂H₇N", "lengths_Å": {"H150–N123": 1.01}, "bonded_neighbours_Å": {"N123": "H150 1.01, C122 1.45, C124 1.45", "H150": "N123 1.01"}, "bader_charges_e": {"N123": -1.14, "H150": 0.39}, "homo_lumo_gap_eV": {"r²SCAN+rVV10": 5.13, "HSE06-D3(BJ)": 5.61}}]}, "structures": {"about": "Positions in Å of the reacting groups and the atoms that hold them, with the vacuum along +z. The slab is periodic in its plane, so two bonded atoms may be printed a cell apart. The minima and saddles are r²SCAN+rVV10's.", "the path's start": "O105 4.84 11.75 14.32; Ta112 4.53 12.14 16.25; N114 2.97 10.85 16.19; C122 7.51 11.68 15.39; N123 6.53 11.68 16.48; C124 7.26 11.93 17.73; H125 7.08 11.32 14.46; H126 8.36 11.02 15.66; H127 7.93 12.68 15.22; H128 8.10 11.23 17.81; H129 6.61 11.79 18.59; H130 7.68 12.94 17.76; N132 4.16 14.05 16.11; N141 4.31 12.21 18.27; S149 6.95 8.56 16.89; H150 6.53 9.88 16.68; H151 5.84 8.05 16.34", "the saddle": "O105 4.85 11.75 14.32; Ta112 4.52 12.13 16.25; N114 2.94 10.88 16.18; C122 7.52 11.72 15.38; N123 6.55 11.61 16.48; C124 7.25 11.93 17.73; H125 7.12 11.31 14.46; H126 8.43 11.15 15.64; H127 7.83 12.75 15.21; H128 8.19 11.36 17.78; H129 6.64 11.66 18.59; H130 7.51 12.99 17.79; N132 4.17 14.03 16.13; N141 4.32 12.16 18.26; S149 6.95 8.64 16.79; H150 6.58 10.09 16.61; H151 5.73 8.22 16.41", "the path's end": "O105 4.97 11.77 14.32; Ta112 4.83 11.72 16.27; N114 3.09 10.74 16.38; C122 8.13 11.91 15.23; N123 7.16 12.53 16.18; C124 7.29 14.00 16.06; H125 8.29 10.87 15.50; H126 9.09 12.44 15.27; H127 7.74 11.97 14.22; H128 8.33 14.31 16.20; H129 6.66 14.49 16.80; H130 6.96 14.30 15.07; N132 4.22 13.62 16.44; N141 5.14 11.62 18.28; S149 6.23 9.50 16.08; H150 7.48 12.26 17.11; H151 5.69 8.73 17.03"}, "notes_on_the_results": {"doubts": ["Another proposed path, which might be lower, came to nothing in DFT. Its hardest step came after the ligand was freed."]}, "run_times": ["search for the lowest product with the learned potential PET-MAD and D3(BJ), 2 runs (151 to 158 atoms): 850 to 1,082 s each on 16 vCPUs (AMD EPYC).", "first guesses at the step's saddles with the learned potential PET-MAD and D3(BJ), 2 runs (151 to 158 atoms): 570 to 1,138 s each on 16 vCPUs (AMD EPYC, Intel Xeon).", "relaxations with a learned potential, and not DFT, 3 runs (141 to 151 atoms): 40 to 47 s each on one shared H100.", "checks of the proposed structures with the learned potential PET-MAD and D3(BJ), 3 runs (151 to 158 atoms): 87 to 347 s each on 8 vCPUs (AMD EPYC, Intel Xeon).", "search for the step's paths with the learned potential PET-MAD and D3(BJ) (151 atoms): 10,402 s on 16 vCPUs (AMD EPYC).", "searches for saddles and their ends with a learned potential, and not DFT, 3 runs (151 atoms): 16 to 291 s each on one shared H100.", "single points of a molecule or a capped cluster in HSE06-D3(BJ), ωB97M-V, r²SCAN+rVV10, in a triple-zeta basis, in PySCF, 8 runs (3 to 24 atoms): 9 to 322 s each on 8 vCPUs (AMD EPYC, Intel Xeon)."]}